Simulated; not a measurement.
{"material": "P4/nmm ZrSiS(001) on Pm-3m PrHg(100)", "family": "joints between two conductors", "design": {"substrate": "PrHg", "film": "ZrSiS", "fit": 1}, "method": "One abrupt interface between two stoichiometric slabs in vacuum, at 0 K, with the film strained to the substrate. Indices are on the axes of each space group's standard setting. Each crystal was relaxed beforehand in r²SCAN+rVV10 in VASP. The learned potential PET-MAD ranked its faces and endings, and with D3 chose the arrangement, and but for magnetic metals and some other magnets set the film's thinning and inner displacements and each slab's far face, which DFT holds as they are. r²SCAN+rVV10 in our DFT code (PAW, 480 eV, dipole correction) relaxed up to 6 Å on each side of the interface, and the same atoms of each slab alone, for up to three pairs of endings. The values are those of the pair with the highest work of separation less the cost of its two cuts, which is the potential's less what the bare slabs gain in DFT.", "check_against_measurements": {"summary": "The works were compared with published values for 30 pairs. The 6 pairs of solid elements, whose values rest on estimated surface energies, were 0.27 J/m² off (root mean square), but the 24 of a metal on a carbide, nitride or boride, mostly measured as liquid drops and then raised by 28% (the median by which the solid metals' calculated surface energies exceed their liquids' measured surface tensions), were 1.3 J/m² too high on average, and their differences hardly beat predicting none (1.15 against 1.26 J/m²). The work functions of 41 faces, nearly all of elements, were 0.31 eV off, and 0.11 eV too low on average. Works between other compounds, and the distance, are unchecked. About a fifth of the library was added after this comparison: most of its magnets, ordered alloys and semimetals, every crystal of over 24 atoms, and those with Pr, Nd or a noble gas.", "properties": {"work of separation": {"bar": "missed, with an error in a change of 1.18 J/m², against a bar of 0.45 and 1.44 for predicting no change", "least_change_taken_as_resolved": "1.45 J/m²"}, "contact potential": {"bar": "missed, with an error in a change of 0.41 eV, against a bar of 0.30 and 0.82 for predicting no change", "least_change_taken_as_resolved": "0.45 eV"}}}, "warnings": ["The 4f electrons of Pr are held in the core, as for a trivalent atom, by pslibrary's PAW files with an added f projector that was set by agreement with VASP.", "Nothing tests how far the two crystals would react in time, or whether this interface could be grown. Other faces, endings or oxygen contents can give very different values."], "caution": "Some of these results are doubtful; see the notes after them.", "substrate": {"formula": "PrHg", "space_group": "Pm-3m", "lattice_lengths_A": [3.825, 3.825, 3.825], "face": "(100)", "cells_in_the_ending": 1, "outer_planes_before_relaxing": "Pr, Hg at 1.9 Å", "on_the_relaxed_bare_face": "each element's outermost atom lies at a depth of 0.0 Å for Pr and 1.6 Å for Hg", "bare_work_function_eV": 3.21}, "film": {"formula": "ZrSiS", "space_group": "P4/nmm", "lattice_lengths_A": [3.544, 3.544, 8.116], "face": "(001)", "cells_in_the_ending": 1, "outer_planes_before_relaxing": "S, Zr at 0.9 Å", "on_the_relaxed_bare_face": "each element's outermost atom lies at a depth of 0.0 Å for S, 1.0 Å for Zr and 3.2 Å for Si", "note": "The lattice lengths are the unstrained crystal's, and the bare levels the strained film's.", "bare_work_function_eV": 4.81}, "fit": "5 cells of ZrSiS(001) on 4 of PrHg(100), with [2-10] along [010], in 58.5 Å² and 92 atoms; the film is strained by −3.5% and −3.5% in the plane and +3.8% along its normal", "values": {"work_of_separation_J_per_m2": 1.88, "shortest_distance_across_A": 2.84, "contact_potential_eV": 1.6}, "standard_errors": {}, "definitions": {"work_of_separation_J_per_m2": "The energy to part the interface into two relaxed slabs, with the film still strained.", "shortest_distance_across_A": "The shortest distance between an atom of the substrate and one of the film.", "contact_potential_eV": "The film's work function less the substrate's, on the bare faces that join."}, "search": ["the learned potential PET-MAD, with D3's dispersion, relaxed 32 placings of 2 pairs of endings, and has a work of separation of 2.06 J/m² for this one", "PrHg ends, before relaxing and in one cell of its face, in Pr, Hg at 1.9 Å", "ZrSiS ends, before relaxing and in one cell of its face, in S, Zr at 0.9 Å", "the potential has no spin, and was given La in place of Pr"], "other_endings": ["in the same DFT with PrHg ending in Hg, Pr at 1.9 Å, which ranks 1.19 J/m² behind: contact potential +0.65 eV and work of separation 0.71 J/m², with a bare work function of 4.16 eV for PrHg and S–Hg nearest across (its joined cell's furthest atom, of Pr, moved 1.10 Å)"], "bonding": "shortest distance across 2.84 Å (S–Pr, the film's atom first); contacts within 1.17 times their covalent radii and 0.7 Å of both atoms' shortest: S–Pr 20.5 per nm² at 2.84–3.45 Å, Zr–Pr 3.4 per nm² at 3.33 Å", "structure": {"cell_A": [[7.65, 0.0, 0.0], [0.0, 7.65, 0.0], [0.0, 0.0, 44.8]], "symbols": "Hg Pr Hg Pr Hg Pr Hg Pr Hg Pr Hg Pr Hg Pr Hg Pr Hg Pr Hg Pr Hg Pr Hg Pr Hg Pr Hg Pr Hg Pr Hg Pr S Zr Si Si Zr S S Zr Si Si Zr S S Zr Si Si Zr S S Zr Si Si Zr S S Zr Si Si Zr S S Zr Si Si Zr S S Zr Si Si Zr S S Zr Si Si Zr S S Zr Si Si Zr S S Zr Si Si Zr S", "substrate_atoms": 32, "positions_from_the_learned_potential_A": [[1.92, 1.9, 6.96], [0.01, 7.64, 8.77], [1.92, 1.92, 10.74], [0.0, 0.0, 12.75], [1.91, 1.91, 14.66], [0.01, 7.58, 16.61], [2.11, 1.87, 18.68], [7.56, 0.69, 20.58], [1.92, 5.73, 6.96], [0.01, 3.82, 8.77], [1.92, 5.74, 10.74], [0.0, 3.83, 12.75], [1.91, 5.74, 14.66], [0.02, 3.58, 16.83], [1.73, 5.78, 18.66], [7.64, 4.49, 20.95], [5.75, 1.9, 6.96], [3.83, 7.64, 8.77], [5.75, 1.92, 10.74], [3.83, 0.0, 12.75], [5.74, 1.91, 14.66], [3.79, 0.06, 16.61], [5.5, 1.85, 18.57], [3.93, 6.93, 20.58], [5.75, 5.73, 6.96], [3.83, 3.82, 8.77], [5.75, 5.74, 10.74], [3.83, 3.83, 12.75], [5.74, 5.74, 14.66], [3.82, 4.06, 16.83], [5.98, 5.76, 18.58], [3.89, 3.14, 20.95], [7.29, 4.57, 37.84], [1.93, 3.81, 36.82], [1.17, 5.34, 34.64], [0.41, 3.04, 34.64], [7.3, 4.57, 32.45], [1.94, 3.81, 31.5], [7.3, 4.58, 29.4], [1.94, 3.81, 28.45], [1.18, 5.34, 26.26], [0.41, 3.04, 26.27], [7.28, 4.57, 24.16], [1.94, 3.82, 23.03], [1.17, 1.51, 37.84], [3.46, 0.75, 36.82], [2.7, 2.28, 34.64], [1.94, 7.63, 34.64], [1.18, 1.51, 32.45], [3.47, 0.75, 31.5], [1.18, 1.52, 29.4], [3.47, 0.75, 28.45], [2.7, 2.28, 26.26], [1.94, 7.64, 26.24], [1.16, 1.52, 24.08], [3.47, 0.82, 22.95], [4.23, 3.04, 37.84], [6.52, 2.28, 36.82], [5.76, 3.81, 34.64], [5.0, 1.51, 34.64], [4.24, 3.04, 32.45], [6.53, 2.28, 31.5], [4.24, 3.05, 29.4], [6.53, 2.28, 28.45], [5.77, 3.81, 26.28], [5.01, 1.51, 26.26], [4.25, 3.06, 24.17], [6.52, 2.33, 22.84], [5.76, 7.63, 37.84], [0.4, 6.87, 36.82], [7.29, 0.75, 34.64], [6.53, 6.1, 34.64], [5.77, 7.63, 32.45], [0.41, 6.87, 31.5], [5.77, 7.64, 29.4], [0.41, 6.87, 28.45], [7.3, 0.75, 26.24], [6.52, 6.12, 26.26], [5.77, 7.64, 24.04], [0.41, 6.81, 22.94], [2.7, 6.1, 37.84], [4.99, 5.34, 36.82], [4.23, 6.87, 34.64], [3.47, 4.57, 34.64], [2.71, 6.1, 32.45], [5.0, 5.34, 31.5], [2.71, 6.11, 29.4], [5.0, 5.34, 28.45], [4.24, 6.88, 26.24], [3.47, 4.58, 26.27], [2.72, 6.11, 24.08], [5.01, 5.3, 22.84]], "relaxed_positions_A": [[1.92, 1.9, 6.96], [0.01, 7.64, 8.77], [1.92, 1.92, 10.74], [0.0, 0.0, 12.75], [1.91, 1.91, 14.66], [0.01, 7.56, 16.56], [2.06, 1.84, 18.55], [7.56, 0.61, 20.41], [1.92, 5.73, 6.96], [0.01, 3.82, 8.77], [1.92, 5.74, 10.74], [0.0, 3.83, 12.75], [1.91, 5.74, 14.66], [0.03, 3.65, 16.75], [1.77, 5.82, 18.54], [7.67, 4.41, 20.72], [5.75, 1.9, 6.96], [3.83, 7.64, 8.77], [5.75, 1.92, 10.74], [3.83, 0.0, 12.75], [5.74, 1.91, 14.66], [3.82, 0.09, 16.56], [5.57, 1.87, 18.44], [3.92, 7.02, 20.42], [5.75, 5.73, 6.96], [3.83, 3.82, 8.77], [5.75, 5.74, 10.74], [3.83, 3.83, 12.75], [5.74, 5.74, 14.66], [3.81, 4.0, 16.76], [5.92, 5.77, 18.45], [3.85, 3.21, 20.73], [7.28, 4.58, 37.75], [1.93, 3.81, 36.73], [1.17, 5.34, 34.54], [0.4, 3.05, 34.54], [7.29, 4.58, 32.36], [1.93, 3.81, 31.4], [7.29, 4.58, 29.31], [1.94, 3.82, 28.35], [1.17, 5.35, 26.15], [0.41, 3.04, 26.15], [7.28, 4.57, 24.03], [1.93, 3.82, 22.87], [1.16, 1.52, 37.75], [3.46, 0.75, 36.73], [2.7, 2.28, 34.54], [1.93, 7.64, 34.54], [1.17, 1.52, 32.36], [3.46, 0.75, 31.4], [1.17, 1.52, 29.31], [3.47, 0.76, 28.35], [2.7, 2.29, 26.15], [1.94, 7.64, 26.14], [1.17, 1.52, 23.96], [3.47, 0.84, 22.8], [4.22, 3.05, 37.75], [6.52, 2.28, 36.73], [5.76, 3.81, 34.54], [4.99, 1.52, 34.54], [4.23, 3.05, 32.36], [6.52, 2.28, 31.4], [4.23, 3.05, 29.31], [6.53, 2.29, 28.35], [5.76, 3.82, 26.17], [5.0, 1.52, 26.14], [4.24, 3.06, 24.03], [6.53, 2.32, 22.7], [5.75, 7.64, 37.75], [0.4, 6.87, 36.73], [7.29, 0.75, 34.54], [6.52, 6.11, 34.54], [5.76, 7.64, 32.36], [0.4, 6.87, 31.4], [5.76, 7.64, 29.31], [0.41, 6.88, 28.35], [7.29, 0.75, 26.13], [6.52, 6.12, 26.14], [5.76, 7.64, 23.92], [0.4, 6.8, 22.8], [2.69, 6.11, 37.75], [4.99, 5.34, 36.73], [4.23, 6.87, 34.54], [3.46, 4.58, 34.54], [2.7, 6.11, 32.36], [5.0, 5.34, 31.4], [2.7, 6.11, 29.31], [5.0, 5.35, 28.35], [4.24, 6.88, 26.13], [3.46, 4.59, 26.15], [2.71, 6.12, 23.97], [4.99, 5.31, 22.7]], "largest_force_eV_per_A": 0.06}, "notes_on_the_results": {"warnings": ["ZrSiS has few states at its Fermi level, which its faces, strain or doping can therefore move, and it's calculated without spin–orbit coupling."]}, "run_times": ["structure search with the learned potential PET-MAD and D3 (92 atoms): 168 s on 16 vCPUs (AMD EPYC).", "r²SCAN+rVV10 relaxation of a slab in our DFT code, 2 runs (60 to 92 atoms): 187 to 188 s each on 16 vCPUs (Intel Xeon).", "r²SCAN+rVV10 single point of a slab in our DFT code, 2 runs (92 atoms): 274 to 292 s each on 60 vCPUs (AMD EPYC, Intel Xeon).", "r²SCAN+rVV10 relaxation of a slab in our DFT code, 2 runs (32 atoms): 128 to 203 s each on 16 vCPUs (AMD EPYC, Intel Xeon).", "r²SCAN+rVV10 single point of a slab in our DFT code, 2 runs (32 atoms): 317 to 438 s each on 16 vCPUs (Intel Xeon).", "r²SCAN+rVV10 single point of a slab in our DFT code (60 atoms): 141 s on 16 vCPUs (Intel Xeon).", "r²SCAN+rVV10 relaxation of a slab in our DFT code (92 atoms): 614 s on 16 vCPUs (Intel Xeon)."]}